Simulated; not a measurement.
{"formula": "Cs2I4O11", "space_group": "P2_1/c", "property": "point defect", "of": {"defect": "interstitial Cs"}, "method": {"name": "HSE06 supercell at one k-point, with the atoms held where r²SCAN left them after a search in PBEsol, and corrected for its size", "program": "VASP 6.6.1, with our DFT code for the band gap and the permittivities, and pydefect 0.10.1 for the correction"}, "notes": ["Charges from +1 to −1 were calculated, in a supercell of 136 atoms whose images lie 14.8 Å apart. There, at one mean-value k-point, away from Γ, VASP relaxed seven defect structures with PBEsol, and then, with r²SCAN, the best at each charge that the defect held. A relaxation stops, often at its first step in the second functional, once it is predicted to gain under 4 meV more in the first or 8 meV in the second, and that gain is counted. One that runs out of steps may have up to 50 meV left. The size correction (after Kumagai and Oba) uses a static permittivity of 9 to 34 by axis.", "Only its likeliest places were calculated, so a lower one may have been missed. Only the nearest neighbours are listed, so longer bonds may be left out.", "The remaining notes are on the crystal's structure and ground state.", "The gap in r²SCAN is typically 20 to 30% too narrow, by our tests."], "caution": "Some of these results are doubtful; see the notes after them.", "values": {"host_band_gap_eV": 4.33, "stable_charges": [1], "further_charges_may_be_stable": true, "transition_levels": []}, "structure": {"cell": {"a": 12.818, "b": 7.474, "c": 16.241, "beta": 121.85}, "sites": [["Cs", "4e", 0.1247, 0.2459, 0.0606], ["Cs", "4e", 0.37, 0.2474, 0.4288], ["I", "4e", 0.009, 0.5166, 0.2343], ["I", "4e", 0.2324, 0.7207, 0.731], ["I", "4e", 0.27, 0.7232, 0.4953], ["I", "4e", 0.4929, 0.037, 0.738], ["O", "4e", 0.0613, 0.7455, 0.7202], ["O", "4e", 0.0776, 0.5317, 0.8936], ["O", "4e", 0.1074, 0.1147, 0.2501], ["O", "4e", 0.1583, 0.6781, 0.6033], ["O", "4e", 0.1635, 0.548, 0.4208], ["O", "4e", 0.2371, 0.5387, 0.2347], ["O", "4e", 0.3286, 0.7066, 0.9201], ["O", "4e", 0.3867, 0.1142, 0.2433], ["O", "4e", 0.3975, 0.0349, 0.6078], ["O", "4e", 0.3979, 0.5791, 0.5774], ["O", "4e", 0.4109, 0.7452, 0.7521]], "relaxed_in": "r²SCAN", "starting_structure": "a measured one from the Crystallography Open Database"}, "ground_state": {"method": "r²SCAN", "program": "our DFT code", "energy_above_hull_meV_per_atom": 0, "magnetic_order": "none"}, "notes_on_the_results": {"notes": ["VASP then ran HSE06 on three of the defect's structures and on the perfect cell, with the atoms held. Those are the states that were stable in r²SCAN or might become so, and the hybrid hasn't tested any other charge. The valence-band top is the perfect cell's highest level, moved by r²SCAN's step from its k-point to the true top, and the gap of 4.3 eV is HSE06's by our DFT code. These values leave out spin–orbit coupling, which narrows the ground state's gap by 0.07 eV.", "The study in r²SCAN has these doubts. A charge more negative than 0 would be unusual for this defect, and isn't counted. Whether a charge more negative than +1 is stable isn't known, since that turns on an energy that this method can't give. The hybrid ran only on its structures, so a level beside a charge of −1 isn't settled here either.", "As the Fermi level rises through the gap, the defect's charge seems to go from +1 to −1. (+1/−1) isn't settled, and came out 2.71 eV above the valence-band top and 1.62 eV below the conduction-band bottom. It takes more than one electron at once (negative U), and there the charge 0 lies 0.33 eV higher.", "Counting from the valence-band top, the study from r²SCAN's energies, in the same gap, has (+1/−1) at 2.74 eV. Not all of that study's levels are settled.", "At a charge of +1, it has 6 O at 2.86 to 3.42 Å and 1 Cs at 3.36 Å, and one Cs atom has moved 1.6 Å away from it. At a charge of −1, it has 7 O at 2.80 to 3.28 Å and 1 Cs at 3.35 Å, and one Cs atom has moved 1.3 Å away from it.", "At a charge of −1 the defect has more electrons than its kind usually holds. The extra electrons may be trapped on the host's atoms beside it, and no run shows whether they would be lower if trapped far away.", "HSE06 often makes so wide a gap too narrow, by a few tenths of an eV or, in the widest, by over 2 eV, so levels may lie further from one edge or both than is given, and one just inside the true gap may be missed."], "on_the_method": {"known_error": "This sort of defect wasn't checked systematically, but donors' levels deeper than 0.1 eV were 0.3 eV from measured ones on average, and anion vacancies' 0.5 eV."}}, "run_times": {"this_property": ["Our DFT code, r²SCAN single point (68 atoms, 12 k-points): 31 s on 16 vCPUs (Intel Xeon).", "Our DFT code, HSE06 single point with band energies (68 atoms, 4 k-points, bands at 2 k-points): 6.9 min on 32 vCPUs (Intel Xeon).", "Our DFT code, r²SCAN single point with band energies (68 atoms, 16 k-points, bands at 4 k-points): 35 s on 16 vCPUs (Intel Xeon).", "Our DFT code, r²SCAN DFPT Γ-point phonons, permittivity and Born charges with their ground state (68 atoms, 12 k-points, further k-points of its own for the field's response): 17 min on 16 vCPUs (Intel Xeon).", "pydefect, finite-size charge corrections, 9 runs: 2 to 3 s each on 4 vCPUs, summing to 21 s.", "Its runs, timed or not, include those on the perfect crystal, and the semilocal search for the defect's structures."]}}